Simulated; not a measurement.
{"material": "amorphous SiO₂/largely crystalline HfO₂ with an oxide layer of 75% B and 25% Tm", "family": "dipole layers between amorphous silica and largely crystalline hafnia", "design": {"dopant": "Tm", "codopant": "B", "share": 75}, "added_cations_1e14_per_cm2": {"B": 5.44, "Tm": 1.81}, "method": "Learned potentials made this structure. NEP89 quenched the two films, and PET-MAD relaxed them, and then, with every mass set to 25 u, melted the middle of the stack at 5000 K, held it at 3200 K for 4.5 ps, cooled it to 1400 K in 9 ps and then to 100 K, and relaxed it. r²SCAN in our DFT code at 500 eV (PAW, Γ point, dipole correction) then relaxed it for up to 12 steps, towards 0.12 eV/Å. Atoms tagged 0 stayed where the potentials put them, and those tagged 2 moved as one body. The undoped stacks' and crystalline oxides' values were calculated beforehand in our DFT code, with the same PAW files. A threshold shift is the vacuum step of a blank, which is the same stack with a layer of HfO₂, less this stack's. The learned potential is poor for open 4f shells, so it melted Lu in place of Tm, and only the DFT relaxation tells the two apart. There Tm is trivalent, with its 4f electrons held in the core, so their levels are left out of the gap.", "check_against_measurements": "This method missed its check: for six elements, differences between mean shifts were 0.32 V off, where 0.25 was allowed and predicting no change gives 0.44. That supports a large change's direction, and not its size. The other quantities are unchecked. No measured shift was compared for B. No measured shift was compared for Tm.", "limits": "There is no silicon channel, gate metal or fixed charge, and the layer was put at the interface by hand. The potentials have no explicit long-range electrostatics. PET-MAD's energies favour large dipoles more than r²SCAN's do, so it probably exaggerates differences between layers. The slab's free faces can set its gap. The melt's height is fixed by an assumed volume for each oxide, which the added thickness mostly repeats.", "note": "This is one small glass. Its step scatters from glass to glass by 0.6 to 1.2 V, depending on the layer, so only the mean of many is a prediction. A state's shares are as our DFT code divides it among the atoms, and another division would give other shares.", "caution": "Some of these results are doubtful; see the notes after them.", "zero_of_the_shifts": "The blank only adds HfO₂ to HfO₂, which should shift nothing, yet its vacuum step lies 0.26 ± 0.05 V from that of the stack with no layer, for an unknown cause. So the zero of these shifts is unsure by about that much, and those from the blank were mostly more negative than the measured ones. This layer's mean shift is negative from the blank and positive from the stack with no layer, so the calculation doesn't show which way it moves a threshold.", "threshold_shift_of_all_cells_V": {"mean": -0.228, "standard_error": 0.086, "cells": 127, "mean_from_the_stack_with_no_layer": 0.036}, "r2SCAN": {"vacuum_step_hafnia_less_silica_eV": 0.663, "slab_gap_eV": 3.21, "highest_filled_state_shares": {"O": 0.95, "Si": 0.0, "Hf": 0.03, "B": 0.01, "Tm": 0.0}, "lowest_empty_state_shares": {"O": 0.69, "Si": 0.29, "Hf": 0.0, "B": 0.01, "Tm": 0.0}, "threshold_shift_V": -2.059, "largest_force_left_eV_per_angstrom": 0.163, "dopants": {"B": {"effective_coordination_number": 2.88, "oxygen_bond_angstrom": 1.366, "share_of_its_oxygens_on_Si": 0.47, "share_of_its_oxygens_on_Hf": 0.29}, "Tm": {"effective_coordination_number": 5.19, "oxygen_bond_angstrom": 2.204, "share_of_its_oxygens_on_Si": 0.58, "share_of_its_oxygens_on_Hf": 0.5}}, "Si_O_Si_bridges": 40, "oxygens_on_one_Si": 16, "O_O_bonds": 0}, "structure_from_the_learned_potentials": {"cell_angstrom": [10.5, 10.5, 29.0], "elements": "O O Si O Si O O O O O Si Si O O O O O O O Si O O Si O O O O O Si O O O O Si O Si O Si O O Si O O O Si O O O Si O Si Si Si Si Si O O O O O O O O O Si Si Si Si O Si O Si O O O Hf O O O O O O O Hf Hf O O O O O Hf Hf O O O O O O Hf Hf O O Hf O Hf O O Hf Hf O Hf Hf O O Hf O Hf O O Hf O O O O O O Hf O Hf O O Hf O O O Hf O Hf Hf O O Hf Hf O O O O O B O O O B O O B O O O Tm B B Tm B", "tags": "11101100100001111100010011001010101110101001101101000000001100000111111121221212111222211121221111211111122112211222122221212222112211121122211211111111111111111111", "positions_angstrom": [[3.067, 4.166, 15.781], [10.298, 4.749, 9.722], [1.203, 0.984, 9.325], [2.556, 7.418, 8.837], [1.587, 4.951, 15.767], [5.218, 2.54, 14.494], [2.048, 0.667, 8.01], [3.734, 3.728, 6.077], [8.552, 2.156, 11.152], [0.396, 8.59, 7.793], [4.088, 7.032, 8.487], [5.14, 9.681, 6.958], [4.251, 5.845, 7.399], [4.11, 0.633, 12.929], [1.091, 9.811, 9.966], [7.218, 4.054, 12.432], [0.247, 7.374, 10.099], [1.366, 3.755, 12.189], [7.866, 5.01, 7.688], [4.957, 4.532, 6.761], [5.914, 10.472, 8.159], [8.143, 0.028, 9.548], [1.022, 4.642, 8.65], [4.654, 8.32, 7.697], [8.141, 2.48, 14.093], [6.458, 8.768, 10.284], [7.579, 8.41, 7.988], [7.849, 2.363, 8.427], [9.109, 1.063, 17.028], [9.134, 9.117, 5.916], [9.111, 9.931, 17.173], [1.551, 3.405, 7.738], [6.986, 4.442, 9.972], [1.189, 8.236, 9.141], [5.662, 10.419, 14.796], [10.182, 6.004, 10.786], [2.94, 9.554, 11.247], [7.139, 3.821, 8.507], [3.786, 3.389, 11.732], [9.204, 5.132, 5.545], [2.44, 3.441, 10.927], [6.347, 9.361, 5.882], [3.873, 10.435, 6.285], [2.272, 4.592, 9.749], [5.489, 1.087, 13.723], [7.524, 7.031, 5.801], [6.293, 6.414, 11.8], [10.204, 1.483, 9.155], [2.306, 0.413, 6.427], [1.977, 1.94, 10.346], [7.704, 5.474, 6.139], [7.001, 9.549, 8.983], [0.225, 5.644, 5.932], [2.143, 3.384, 6.197], [7.676, 8.526, 6.363], [5.615, 3.677, 7.978], [6.231, 4.824, 5.732], [2.024, 1.841, 5.693], [4.716, 6.897, 9.948], [6.528, 1.338, 12.503], [0.423, 7.21, 5.476], [0.58, 5.734, 7.526], [1.295, 9.807, 5.761], [1.266, 4.502, 5.368], [0.193, 8.676, 6.201], [5.596, 7.67, 11.094], [7.276, 5.224, 11.346], [8.641, 1.552, 9.641], [8.659, 6.056, 11.197], [7.691, 2.489, 12.555], [7.674, 1.766, 16.742], [3.768, 9.557, 12.668], [9.288, 6.814, 21.798], [3.034, 8.163, 19.218], [7.539, 9.567, 23.571], [5.791, 8.278, 23.192], [3.978, 6.018, 17.503], [2.293, 4.295, 21.608], [5.683, 3.943, 17.278], [4.043, 1.884, 23.63], [9.362, 1.403, 18.612], [5.822, 6.951, 18.56], [9.402, 6.624, 15.01], [9.295, 3.036, 23.196], [0.54, 0.451, 22.097], [5.797, 4.286, 21.611], [0.544, 1.885, 23.625], [1.636, 2.074, 14.686], [8.65, 6.701, 17.186], [7.027, 2.913, 19.511], [9.289, 8.279, 23.19], [9.28, 6.41, 19.077], [4.036, 9.569, 23.566], [7.54, 7.127, 23.618], [4.186, 0.352, 20.002], [10.435, 8.15, 18.576], [4.469, 3.02, 19.398], [7.378, 0.146, 19.985], [7.54, 5.696, 22.091], [4.735, 9.833, 16.507], [4.894, 1.392, 17.229], [2.454, 1.665, 18.4], [6.215, 8.626, 19.697], [0.656, 10.46, 19.938], [2.421, 6.334, 18.82], [4.038, 7.129, 23.617], [4.04, 4.324, 23.563], [2.213, 2.995, 19.874], [9.382, 9.769, 19.28], [0.536, 9.57, 23.562], [4.039, 5.698, 22.091], [6.97, 3.239, 15.656], [0.638, 5.942, 19.945], [7.545, 1.882, 23.632], [4.041, 0.451, 22.104], [0.542, 4.325, 23.559], [3.77, 3.088, 17.379], [5.794, 9.537, 21.613], [2.291, 6.817, 21.794], [5.795, 3.033, 23.198], [2.293, 1.565, 21.809], [7.829, 4.943, 15.735], [5.79, 6.811, 21.801], [4.015, 5.592, 20.04], [2.288, 9.541, 21.608], [9.293, 4.29, 21.608], [2.294, 3.036, 23.194], [5.794, 1.562, 21.816], [2.491, 10.083, 19.081], [8.077, 8.144, 19.639], [9.291, 1.565, 21.812], [7.542, 0.448, 22.104], [0.414, 2.724, 20.325], [7.542, 5.539, 20.005], [0.54, 9.173, 14.741], [2.29, 8.281, 23.187], [2.293, 4.245, 18.375], [5.807, 1.339, 19.079], [0.54, 5.7, 22.086], [7.545, 4.323, 23.566], [9.285, 9.54, 21.611], [9.078, 3.156, 19.69], [5.771, 4.74, 19.272], [0.541, 7.129, 23.613], [2.736, 9.094, 13.816], [4.922, 8.491, 12.326], [2.892, 9.852, 17.136], [5.047, 7.884, 16.469], [1.614, 9.693, 11.351], [10.262, 1.524, 16.025], [0.476, 3.773, 15.937], [9.431, 4.498, 18.44], [4.927, 6.97, 17.452], [1.696, 5.146, 14.064], [5.872, 9.811, 18.187], [8.618, 6.054, 15.927], [1.357, 6.264, 16.685], [0.546, 5.967, 12.152], [0.846, 9.696, 12.422], [3.15, 3.16, 13.806], [1.139, 4.973, 12.833], [1.347, 9.325, 13.752], [10.307, 8.036, 16.319], [0.64, 2.442, 15.522]]}, "structure_after_r2SCAN": {"cell_angstrom": [10.5, 10.5, 29.0], "elements": "O O Si O Si O O O O O Si Si O O O O O O O Si O O Si O O O O O Si O O O O Si O Si O Si O O Si O O O Si O O O Si O Si Si Si Si Si O O O O O O O O O Si Si Si Si O Si O Si O O O Hf O O O O O O O Hf Hf O O O O O Hf Hf O O O O O O Hf Hf O O Hf O Hf O O Hf Hf O Hf Hf O O Hf O Hf O O Hf O O O O O O Hf O Hf O O Hf O O O Hf O Hf Hf O O Hf Hf O O O O O B O O O B O O B O O O Tm B B Tm B", "tags": "11101100100001111100010011001010101110101001101101000000001100000111111121221212111222211121221111211111122112211222122221212222112211121122211211111111111111111111", "positions_angstrom": [[3.708, 3.456, 15.547], [10.365, 4.758, 9.771], [1.192, 0.95, 9.294], [2.556, 7.418, 8.837], [2.265, 4.297, 15.561], [5.822, 2.01, 14.523], [2.048, 0.667, 8.01], [3.734, 3.728, 6.077], [8.81, 2.166, 11.001], [0.396, 8.59, 7.793], [4.088, 7.032, 8.487], [5.14, 9.681, 6.958], [4.251, 5.845, 7.399], [4.526, 0.385, 12.989], [1.161, 9.8, 9.934], [7.386, 3.869, 12.428], [0.32, 7.348, 10.158], [1.464, 3.622, 12.067], [7.866, 5.01, 7.688], [4.957, 4.532, 6.761], [5.914, 10.472, 8.159], [8.149, 0.015, 9.538], [1.022, 4.642, 8.65], [4.654, 8.32, 7.697], [8.604, 2.074, 13.823], [6.462, 8.726, 10.262], [7.579, 8.41, 7.988], [7.849, 2.363, 8.427], [10.073, 0.297, 16.755], [9.134, 9.117, 5.916], [10.054, 9.178, 16.958], [1.551, 3.405, 7.738], [7.14, 4.428, 9.985], [1.189, 8.236, 9.141], [6.44, 9.87, 14.423], [10.407, 5.951, 10.937], [3.064, 9.717, 11.21], [7.139, 3.821, 8.507], [3.946, 3.265, 11.45], [9.204, 5.132, 5.545], [2.509, 3.38, 10.825], [6.347, 9.361, 5.882], [3.873, 10.435, 6.285], [2.328, 4.58, 9.687], [6.051, 0.656, 13.598], [7.524, 7.031, 5.801], [6.472, 6.324, 11.728], [10.212, 1.384, 8.947], [2.306, 0.413, 6.427], [1.952, 1.904, 10.288], [7.704, 5.474, 6.139], [7.001, 9.549, 8.983], [0.225, 5.644, 5.932], [2.143, 3.384, 6.197], [7.676, 8.526, 6.363], [5.615, 3.677, 7.978], [6.231, 4.824, 5.732], [2.024, 1.841, 5.693], [4.788, 6.796, 9.896], [6.816, 1.161, 12.254], [0.423, 7.21, 5.476], [0.58, 5.734, 7.526], [1.295, 9.807, 5.761], [1.266, 4.502, 5.368], [0.193, 8.676, 6.201], [5.684, 7.536, 11.041], [7.484, 5.113, 11.405], [8.702, 1.517, 9.535], [8.906, 5.89, 11.458], [7.962, 2.327, 12.403], [8.624, 0.972, 16.499], [3.879, 9.442, 12.615], [10.365, 6.031, 21.524], [4.148, 7.425, 19.028], [8.615, 8.784, 23.298], [6.868, 7.495, 22.918], [4.813, 5.591, 17.051], [3.369, 3.511, 21.334], [6.469, 3.358, 17.076], [5.119, 1.101, 23.357], [10.442, 0.684, 18.298], [6.799, 6.162, 18.223], [10.382, 5.622, 14.878], [10.371, 2.252, 22.922], [1.617, -0.333, 21.824], [6.873, 3.503, 21.338], [1.621, 1.101, 23.351], [2.195, 1.58, 14.1], [9.585, 5.97, 17.018], [8.087, 2.18, 19.154], [10.366, 7.496, 22.916], [10.339, 5.676, 18.891], [5.112, 8.785, 23.292], [8.616, 6.343, 23.345], [5.199, -0.406, 19.736], [11.441, 7.432, 18.336], [5.51, 2.207, 19.154], [8.473, -0.557, 19.73], [8.617, 4.912, 21.818], [5.848, 9.142, 16.258], [6.012, 0.712, 16.965], [3.489, 0.921, 18.078], [7.213, 7.776, 19.416], [1.716, 9.712, 19.669], [3.47, 5.615, 18.555], [5.114, 6.345, 23.344], [5.117, 3.54, 23.29], [3.298, 2.201, 19.633], [10.405, 9.051, 19.058], [1.612, 8.786, 23.289], [5.115, 4.914, 21.818], [7.741, 2.499, 15.643], [1.701, 5.216, 19.701], [8.621, 1.099, 23.359], [5.118, -0.333, 21.83], [1.619, 3.542, 23.286], [4.68, 2.325, 17.058], [6.871, 8.754, 21.34], [3.368, 6.033, 21.52], [6.871, 2.249, 22.925], [3.37, 0.781, 21.536], [8.724, 4.113, 15.771], [6.867, 6.027, 21.528], [5.083, 4.838, 19.743], [3.364, 8.757, 21.334], [10.369, 3.506, 21.335], [3.37, 2.253, 22.92], [6.87, 0.778, 21.543], [3.546, 9.295, 18.834], [9.086, 7.398, 19.403], [10.368, 0.782, 21.538], [8.618, -0.336, 21.831], [1.488, 1.955, 20.053], [8.587, 4.789, 19.745], [0.596, 8.505, 14.431], [3.366, 7.497, 22.914], [3.415, 3.516, 18.174], [6.853, 0.581, 18.855], [1.616, 4.916, 21.812], [8.622, 3.54, 23.293], [10.361, 8.756, 21.338], [10.159, 2.401, 19.418], [6.814, 3.948, 19.062], [1.617, 6.346, 23.34], [2.812, 8.968, 13.698], [4.9, 8.262, 12.248], [4.029, 9.084, 16.874], [6.26, 7.223, 16.121], [1.726, 9.691, 11.299], [11.123, 0.772, 15.644], [1.173, 3.087, 15.662], [10.514, 3.778, 18.216], [5.944, 6.31, 17.084], [2.331, 4.774, 13.921], [6.912, 9.061, 17.979], [9.562, 5.187, 15.841], [2.15, 5.523, 16.601], [0.951, 5.883, 12.184], [0.917, 9.51, 12.312], [3.816, 2.674, 13.519], [1.51, 4.79, 12.812], [1.41, 8.999, 13.574], [11.138, 7.25, 16.119], [1.33, 1.819, 15.109]]}, "notes_on_the_results": {"known_limit": "Where our DFT code holds a lanthanide's 4f shell in the core, it uses pslibrary's PAW files with an added f projector. That projector was set by agreement with VASP, so a repeat in VASP isn't wholly independent. "}, "run_times": ["melt and quench of 2 cells with the learned potential PET-MAD, 64 runs (164 atoms): 2,099 to 4,952 s each on 4 vCPUs (AMD EPYC, Intel Xeon).", "r²SCAN relaxation in our DFT code, 128 runs (164 atoms): 104 to 811 s each on 16 vCPUs (AMD EPYC, Intel Xeon).", "HSE06 single point in our DFT code, 4 runs (164 atoms): 453 to 1,046 s each on 16 vCPUs (AMD EPYC, Intel Xeon)."]}